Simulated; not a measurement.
{"formula": "Ba2MgAu6Al", "space_group": "R-3m", "property": "electric field gradients and quadrupole couplings", "method": {"name": "r²SCAN", "program": "dft", "known_error": "These runs use's own PAW data, which differ from the ground state's."}, "notes": ["The gradients are for atoms at rest. Vzz is the tensor's principal value of largest size. A coupling is the size of eQVzz/h, for the isotope's tabulated quadrupole moment Q (Stone, IAEA, INDC(NDS)-0833, 2021).", "Spin–orbit coupling is left out, which can move the gradients at and beside Au. In our tests it moved some heavy elements' by next to nothing, and Bi's in Bi₂Se₃ by over half."], "caution": "Some of these results are doubtful; see the notes after them.", "values": {"sites": {"Ba": {"Vzz_1e21_V_per_m2": -3.49, "asymmetry": 0.0, "isotope": "137Ba", "quadrupole_coupling_size_MHz": 19.9, "highest_NQR_line_MHz": 9.95}, "Mg": {"Vzz_1e21_V_per_m2": -2.76, "asymmetry": 0.0, "isotope": "25Mg", "quadrupole_coupling_size_MHz": 13.3, "highest_NQR_line_MHz": 3.98}, "Au": {"Vzz_1e21_V_per_m2": -18.7, "asymmetry": 0.49, "Vzz_axis": "towards a neighbouring Al", "isotope": "197Au", "quadrupole_coupling_size_MHz": 248, "highest_NQR_line_MHz": 129}, "Al": {"Vzz_1e21_V_per_m2": 2.6, "asymmetry": 0.0, "isotope": "27Al", "quadrupole_coupling_size_MHz": 9.21, "highest_NQR_line_MHz": 2.76}}}, "structure": {"cell": {"a": 6.893, "c": 18.303}, "sites": [["Ba", "6c", 0, 0, 0.2829], ["Mg", "3a", 0, 0, 0], ["Au", "18h", 0.1384, 0.8616, 0.1147], ["Al", "3b", 0, 0, 0.5]], "relaxed_in": "r²SCAN", "starting_structure": "a calculated one from the Alexandria database"}, "ground_state": {"method": "r²SCAN", "program": "dft", "energy_above_hull_meV_per_atom": 83, "magnetic_order": "none"}, "notes_on_the_results": {"notes": ["By Löwdin's projections in the DFT code, Au's d orbitals hold 9.74 electrons, and dxy + dx²−y² − (dxz + dyz)/2 − dz² is +0.06, with z along the axis of Vzz. These counts move charge from anions to cations, so they compare only between sites with like neighbours, and to about 0.03 electron. A positive imbalance makes Vzz more positive, but uneven p orbitals, which aren't counted, often outweigh it.", "The gradient at Au is less sure than the known error says. Those of linear gold(I) were 11 to 38% too small, and those of square-planar gold(III) up to 1.9 mm/s off, most of all where the measured one is near zero.", "At Ba, Mg and Al, a coarser mesh of k-points may change the gradient by up to a quarter, or by 0.04 × 10²¹ V/m² where it is small."]}, "run_times": {"this_property": ["r²SCAN single point with electric field gradients (10 atoms, 12×12×12 k-mesh): 2.7 min on 4 vCPUs (Intel Xeon).", "r²SCAN single point with electric field gradients on a coarser k-mesh as a check (10 atoms, 9×9×9 k-mesh): 54 s on 4 vCPUs (Intel Xeon).", "r²SCAN single point (10 atoms, 7×7×7 k-mesh): 45 s on 4 vCPUs (Intel Xeon).", "Together these used 17 vCPU-minutes."]}}